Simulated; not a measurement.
{"material": "amorphous Hf₅₅Al₂₁La₁₈Lu₆ oxide", "family": "amorphous high-κ oxides", "design": {"base": "Hf", "second": "Al", "second_percent": 21, "third": "Lu", "third_percent": 6, "fourth": "La", "fourth_percent": 18, "nitrogen": 0}, "nominal_atomic_percent": {"Al": 7.57, "Hf": 19.82, "La": 6.49, "Lu": 2.16, "O": 63.96}, "method": "One cell of this glass, which learned potentials quenched from the melt and DFT then relaxed. One cell's values scatter about the glass's. Springs kept the hot anions from pairing. So fast a quench leaves more disorder than a real glass has, and the composition may really crystallise or unmix. VASP then calculated the cells in r²SCAN+rVV10 at one k-point, without spin. A cell counts as relaxed if no force is over 0.15 eV/Å. A learned potential proposes how the ions follow a strain or a field, and directions in which it slides are pinned. That can leave one cell's modulus a fifth too high. The moduli are Voigt's averages, an upper bound. Neighbours are counted within 1.32 times the cation's usual distance to its three nearest anions, and their means are over the cations. The mean bond length averages each kind of bond's median. The formation energy is from the elements' crystals and molecules, whose runs had their own cutoff and k-meshes, with no correction. The electrons' responses are plain r²SCAN's. The spectrum is of independent electrons on a finer mesh, with the empty bands raised by HSE06's shift. Tauc's line is fitted where α is 30,000 to 200,000 per cm, and no gap is given where it ends well below the cells' lowest transitions. The index is at 633 nm, from ε∞ in a finite field, with that spectrum's dispersion.", "check_against_measurements": {"summary": "Against measurements on dense films and bulk glasses of oxides and oxynitrides, this method's mean error, and its root-mean-square error in a change, were: density 1% low and 5% (45 cases); Young's modulus 18% low and 21% (29 cases); index 1% high and 3% (34 cases); dielectric constant κ 3% low and 37% (76 cases); Tauc gap 13% low and 23% (31 cases, and 1 with no value). Over amorphous materials of all sorts, they were 1% high and 2% for 50 bond lengths, and 1% high and 13% for 53 coordination numbers. No formation energy or thermal conductivity was compared.", "properties": {"density": {"bar": "met", "least_change_taken_as_resolved": "12%"}, "Young's modulus": {"bar": "missed, with an error in a change of 21% (23% among films), against a bar of 11% and 64% for predicting no change", "least_change_taken_as_resolved": "26%"}, "refractive index": {"bar": "missed, with an error in a change of 4.1% among films, against a bar of 3.5% and 19% for predicting no change", "least_change_taken_as_resolved": "7%"}, "dielectric constant κ": {"bar": "missed, with an error in a change of 37% (45% among films), against a bar of 15% and 90% for predicting no change", "least_change_taken_as_resolved": "57%"}, "Tauc gap": {"bar": "missed, with an error in a change of 23%, against a bar of 9% and 39% for predicting no change", "least_change_taken_as_resolved": "26%"}, "mean bond length": {"bar": "missed, with an error in a change of 2.7% among films, against a bar of 2% and 22% for predicting no change", "least_change_taken_as_resolved": "4%"}, "mean coordination number": {"bar": "missed, with an error in a change of 13% (15% among films), against a bar of 10% and 69% for predicting no change", "least_change_taken_as_resolved": "17%"}}}, "atoms_in_the_cell": {"Al": 7, "Hf": 19, "La": 6, "Lu": 3, "O": 62}, "density_g_per_cm3": 8.085, "youngs_modulus_gpa": 126.987, "mean_coordination": 6.371, "mean_bond_length_angstrom": 2.18, "formation_energy_ev_per_atom": -3.661, "bulk_modulus_gpa": 115.284, "shear_modulus_gpa": 48.232, "failures": [], "structure_from_the_learned_potential": {"cubic_cell_side_angstrom": 10.734, "positions_angstrom": {"Al": [[3.335, 8.737, 8.133], [5.706, 3.087, 2.676], [5.05, 10.645, 5.593], [0.467, 0.583, 1.076], [5.966, 5.946, 4.092], [6.49, 9.285, 8.184], [6.845, 4.285, 5.887]], "Hf": [[10.479, 5.331, 0.524], [4.236, 3.271, 8.589], [8.478, 4.095, 2.723], [2.521, 3.32, 0.65], [8.696, 0.119, 9.73], [1.571, 0.589, 5.942], [3.297, 1.007, 3.016], [9.252, 6.7, 4.171], [3.78, 3.307, 5.387], [1.815, 0.271, 9.203], [1.282, 4.297, 3.884], [5.885, 6.339, 7.871], [5.134, 8.511, 2.858], [0.111, 8.223, 9.873], [9.021, 6.056, 8.08], [10.031, 2.712, 5.835], [0.517, 9.436, 3.533], [10.544, 2.895, 8.922], [6.956, 1.478, 7.147]], "La": [[9.673, 9.088, 6.642], [7.513, 7.8, 0.565], [7.471, 3.465, 10.252], [7.862, 0.294, 3.16], [2.022, 5.752, 7.828], [5.294, 0.36, 0.226]], "Lu": [[2.757, 8.458, 0.677], [2.666, 7.275, 4.723], [4.932, 5.499, 0.748]], "O": [[7.607, 7.686, 8.107], [2.967, 1.978, 9.757], [1.946, 8.302, 2.853], [7.677, 1.187, 0.322], [9.292, 9.293, 0.108], [5.063, 8.176, 8.19], [4.312, 5.193, 7.913], [3.817, 10.04, 1.904], [2.22, 7.887, 9.287], [2.545, 10.282, 7.439], [1.672, 0.295, 3.906], [10.614, 1.302, 10.308], [4.515, 3.308, 1.274], [2.91, 7.547, 6.783], [3.535, 4.598, 10.123], [3.006, 3.053, 3.442], [10.028, 3.699, 4.05], [10.205, 0.09, 2.39], [0.851, 1.584, 7.753], [9.116, 6.76, 6.123], [7.944, 10.413, 7.779], [1.935, 1.514, 1.485], [1.026, 4.06, 10.064], [4.532, 9.285, 4.622], [1.336, 4.523, 1.862], [8.676, 2.012, 8.519], [4.38, 6.633, 3.502], [6.568, 9.611, 1.918], [3.556, 9.965, 9.732], [5.9, 2.117, 8.988], [9.328, 6.789, 10.153], [6.806, 9.673, 9.887], [2.669, 5.062, 5.224], [9.408, 3.603, 1.067], [2.914, 3.131, 7.209], [5.47, 10.589, 7.321], [7.997, 2.833, 5.929], [6.63, 4.601, 1.804], [5.513, 3.054, 6.613], [9.394, 8.694, 4.061], [10.181, 0.708, 5.664], [6.691, 0.534, 5.269], [0.521, 6.223, 4.262], [5.887, 5.956, 5.874], [7.426, 2.485, 2.973], [9.282, 6.006, 2.165], [7.41, 4.877, 7.568], [4.754, 7.605, 0.985], [1.287, 2.661, 5.251], [10.47, 4.149, 7.224], [1.002, 9.252, 5.487], [10.664, 9.92, 8.647], [10.731, 7.189, 8.065], [1.199, 9.91, 0.238], [9.363, 4.528, 9.479], [5.439, 4.058, 4.207], [0.944, 6.989, 0.541], [6.31, 5.769, 9.929], [6.829, 7.337, 3.272], [7.743, 5.165, 4.398], [3.717, 1.133, 5.238], [5.253, 1.336, 2.752]]}}, "structure_relaxed_by_dft": {"cubic_cell_side_angstrom": 10.68, "positions_angstrom": {"Al": [[3.339, 8.725, 8.112], [5.698, 3.038, 2.674], [5.015, 10.578, 5.565], [0.468, 0.593, 1.069], [5.934, 5.882, 4.063], [6.469, 9.235, 8.144], [6.794, 4.235, 5.862]], "Hf": [[10.422, 5.311, 0.519], [4.205, 3.238, 8.566], [8.469, 4.056, 2.718], [2.51, 3.308, 0.68], [8.662, 0.114, 9.68], [1.572, 0.573, 5.887], [3.286, 1.008, 3.004], [9.07, 6.721, 4.107], [3.713, 3.301, 5.363], [1.786, 0.297, 9.15], [1.247, 4.33, 3.862], [5.863, 6.316, 7.834], [5.119, 8.478, 2.835], [0.11, 8.187, 9.804], [9.005, 5.981, 7.998], [10.012, 2.673, 5.832], [0.5, 9.373, 3.504], [10.486, 2.902, 8.885], [6.917, 1.468, 7.12]], "La": [[9.603, 9.024, 6.591], [7.485, 7.743, 0.538], [7.417, 3.442, 10.213], [7.859, 0.283, 3.169], [2.032, 5.737, 7.817], [5.275, 0.377, 0.244]], "Lu": [[2.741, 8.405, 0.674], [2.663, 7.285, 4.707], [4.904, 5.468, 0.779]], "O": [[7.577, 7.656, 8.045], [2.917, 1.978, 9.707], [1.947, 8.266, 2.81], [7.657, 1.192, 0.348], [9.258, 9.242, 0.133], [5.048, 8.137, 8.208], [4.309, 5.152, 7.898], [3.813, 9.979, 1.913], [2.2, 7.856, 9.228], [2.526, 10.249, 7.395], [1.665, 0.279, 3.863], [10.588, 1.306, 10.238], [4.548, 3.187, 1.213], [2.954, 7.529, 6.77], [3.511, 4.587, 10.098], [2.987, 3.068, 3.374], [9.989, 3.647, 4.045], [10.164, 0.102, 2.38], [0.784, 1.603, 7.645], [9.029, 6.733, 6.058], [7.907, 10.357, 7.728], [1.937, 1.496, 1.47], [1.036, 4.044, 10.017], [4.471, 9.206, 4.615], [1.315, 4.524, 1.85], [8.628, 1.999, 8.479], [4.381, 6.58, 3.422], [6.57, 9.543, 1.925], [3.524, 9.927, 9.675], [5.863, 2.077, 8.956], [9.295, 6.755, 10.059], [6.793, 9.65, 9.837], [2.639, 5.079, 5.206], [9.406, 3.545, 1.073], [2.865, 3.136, 7.196], [5.423, 10.519, 7.292], [7.97, 2.804, 5.914], [6.598, 4.563, 1.824], [5.46, 3.021, 6.586], [9.292, 8.715, 4.04], [10.127, 0.68, 5.57], [6.664, 0.494, 5.249], [0.441, 6.229, 4.188], [5.845, 5.927, 5.841], [7.403, 2.47, 3.002], [9.185, 5.988, 2.109], [7.363, 4.828, 7.539], [4.771, 7.593, 0.961], [1.327, 2.665, 5.217], [10.383, 4.188, 7.2], [1.024, 9.165, 5.44], [10.578, 9.895, 8.6], [10.675, 7.17, 7.984], [1.188, 9.87, 0.226], [9.312, 4.5, 9.459], [5.391, 4.016, 4.194], [0.946, 6.956, 0.537], [6.299, 5.74, 9.9], [6.85, 7.287, 3.308], [7.692, 5.099, 4.39], [3.689, 1.125, 5.207], [5.257, 1.292, 2.787]]}}, "run_times": ["melt and quench on the learned potential PET-MAD-S 1.6 (with VASP's single points, to correct its pressure), 6 runs (97 to 100 atoms): 6,465 to 9,361 s each on 4 vCPUs (AMD EPYC).", "r²SCAN+rVV10 relaxation in VASP, 6 runs (97 to 100 atoms): 780 to 3,569 s each on 16 vCPUs (AMD EPYC, Intel Xeon).", "r²SCAN response to a field in VASP, 4 runs (97 to 100 atoms): 1,472 to 1,925 s each on 16 vCPUs (Intel Xeon).", "r²SCAN+rVV10 force constants in VASP, 4 runs (97 to 100 atoms): 556 to 1,087 s each on 16 vCPUs (AMD EPYC, Intel Xeon).", "r²SCAN+rVV10 elastic constants in VASP, 6 runs (97 to 100 atoms): 1,446 to 3,641 s each on 16 vCPUs (AMD EPYC, Intel Xeon).", "HSE06 levels in VASP, 4 runs (97 to 100 atoms): 192 to 492 s each on 16 vCPUs (AMD EPYC, Intel Xeon).", "r²SCAN optical spectrum in VASP, 4 runs (97 to 100 atoms): 740 to 1,139 s each on 16 vCPUs (AMD EPYC, Intel Xeon)."]}